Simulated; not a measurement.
{"formula": "Cs2PtHg", "space_group": "P-3m1", "property": "relaxed structure and formation energy", "method": {"name": "r²SCAN", "program": "our DFT code", "known_error": "On alloys and other crystals with few anions or none in our tests, it missed measured formation enthalpies by 0.05 eV per atom and volumes by 1.5% on average. Its competing phases and elements may have used any of our builds. Put on one zero, their energies agreed within 0.13 meV per atom in nine of ten, but about one magnetic run in fifty ended in another state."}, "notes": ["A learned potential took the relaxation's first steps, and DFT finished it. No distortion of lower symmetry was looked for, except any that an order of spins or orbitals brings, so the crystal may be unstable against one.", "The values with spin–orbit coupling rest on a further run, with no atom moved. All the others leave it out. In our tests on six compounds, our DFT code and VASP differed by 0.01 eV per atom on average in the coupling's effect on the formation energy.", "The hull is built from a list of measured and predicted phases of these elements, in the same method. Most of those were relaxed by a learned potential and then loosely by DFT, which in a few left the potential's cell as it was.", "In our tests the cohesive energies of 22 transition metals missed by 0.4 eV per atom on average, and a compound carries its elements' errors in proportion.", "The states at the Fermi level are averaged over about 0.1 eV.", "The formation energy is relative to bcc Cs, fcc Pt and solid Hg.", "Our list of phases has no other structure of this formula, so none was compared."], "values": {"formation_energy_eV_per_atom": -0.253, "energy_above_hull_meV_per_atom": 0, "cohesive_energy_eV_per_atom": 2.13, "band_gap_eV": 0.0, "states_at_fermi_level_per_eV_per_atom": 0.35, "unenhanced_sommerfeld_coefficient_mJ_per_K2_per_mol_of_atoms": 0.82, "density_g_per_cm3": 6.71, "volume_Å3_per_atom": 40.94, "magnetic_order": "none", "formation_energy_with_spin_orbit_eV_per_atom": -0.242, "band_gap_with_spin_orbit_eV": 0.0, "states_at_fermi_level_with_spin_orbit_per_eV_per_atom": 0.27, "dimensions_of_bonding": 3, "is_polar": false, "nearest_neighbours_Å": {"Pt–Hg": 2.66, "Cs–Pt": 3.59}, "neighbours": {"Cs": "3 Pt at 3.59 Å, 3 Hg at 3.82 Å and 3 Cs at 3.99 Å", "Pt": "2 Hg at 2.66 Å (180° apart) and 6 Cs at 3.59 Å", "Hg": "2 Pt at 2.66 Å (180° apart) and 6 Cs at 3.82 Å"}, "lowest_mixture_of_other_formulas": [{"formula": "CsHg", "space_group": "P-1", "share_of_atoms": 0.5, "formation_energy_eV_per_atom": -0.253, "structure_is_from": "the Materials Project"}, {"formula": "Cs2Pt3", "space_group": "C2/m", "share_of_atoms": 0.417, "formation_energy_eV_per_atom": -0.267, "structure_is_from": "Alexandria"}, {"formula": "Cs", "share_of_atoms": 0.083}], "energy_above_that_mixture_meV_per_atom": -15}, "structure": {"cell": {"a": 5.965, "c": 5.315}, "sites": [["Cs", "2d", "1/3", "2/3", 0.1904], ["Pt", "1a", 0, 0, 0], ["Hg", "1b", 0, 0, 0.5]], "relaxed_in": "r²SCAN", "before_relaxation": {"source": "a calculated one from the Alexandria database", "space_group": "P-3m1", "cell": {"a": 6.027, "c": 5.387}, "sites": [["Cs", "2d", "1/3", "2/3", 0.1943], ["Pt", "1a", 0, 0, 0], ["Hg", "1b", 0, 0, 0.5]]}}, "notes_on_the_results": {"notes": ["The relaxed crystal is itself among the listed phases, one from Alexandria.", "No lower state came from starting with parallel spins."]}, "run_times": {"relaxation_and_ground_state": ["The learned potential PET-MAD, first guess at the structure, which DFT may not use (4 atoms): 18 s on 4 vCPUs (AMD EPYC).", "Our DFT code, r²SCAN single point, 4 runs (4 atoms): from 3 s (80 k-points, spin-polarised) to 5 s (243 k-points, spin-polarised, light settings) on 4 vCPUs (AMD EPYC), summing to 15 s.", "Our DFT code, r²SCAN relaxation (4 atoms, 336 k-points, 6 steps): 10 s on 4 vCPUs (AMD EPYC).", "Our DFT code, r²SCAN relaxation (4 atoms, 1,440 k-points, 5 steps): 15 s on 16 vCPUs (Intel Xeon).", "Our DFT code, r²SCAN single point with band energies (4 atoms, 384 k-points, bands at 162 k-points): 8 s on 4 vCPUs (AMD EPYC).", "Our DFT code, r²SCAN single point with density of states (4 atoms, 1,125 k-points): 10 s on 4 vCPUs (AMD EPYC).", "Our DFT code, r²SCAN+SOC single point with density of states (4 atoms, 1,125 k-points): 15 s on 16 vCPUs (Intel Xeon).", "Together these used 12 vCPU-minutes."]}}